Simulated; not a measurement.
{"formula": "MgMnPt2", "space_group": "P4/mmm", "property": "magnetocrystalline anisotropy and orbital moments", "method": {"name": "r²SCAN with spin–orbit coupling, in the projected form, by second variation, summed by tetrahedra", "program": "dft", "known_error": "On 20 ferromagnetic metals in our tests, given their measured structures and orders, it had the measured easy direction for 16 and the anisotropy constant within a factor of two for 10, but another order can reverse its sign. r²SCAN has no unique form for spins that can tilt. On 60 random magnets with small cells, in the DFT code but with smearing, older PAW data and coarser k-meshes, the spin–orbit part in its multicollinear form, which we trust less, differed from the projected form's by a median of 21%, and had the other sign for 6. In the projected form, second variation came within 10% of self-consistent runs for 56 of the 58 of those that had both."}, "notes": ["With so heavy an element, second variation can be a third off a self-consistent result.", "The anisotropy is for 0 K, and includes the dipolar energy. We haven't tested the orbital moments against measurements.", "The remaining notes are on the crystal's structure and ground state.", "r²SCAN can give a metal moments that are too large, or that the real one lacks, and can choose the wrong order."], "values": {"anisotropy_constant_MJ_per_m3": -3.41, "anisotropy_energy_meV_per_magnetic_atom": -1.3, "easy_plane_at_right_angles_to": "c", "direction_is_clear_of_the_k_point_error": true, "orbital_moments_μB": {"spins along c": {"Mn": 0.034}, "spins along a": {"Mn": 0.025}}}, "structure": {"cell": {"a": 4.134, "c": 3.542}, "sites": [["Mg", "1a", 0, 0, 0], ["Mn", "1c", 0.5, 0.5, 0], ["Pt", "2e", 0, 0.5, 0.5]], "relaxed_in": "r²SCAN", "starting_structure": "a calculated one from the Alexandria database"}, "ground_state": {"method": "r²SCAN", "program": "dft", "energy_above_hull_meV_per_atom": 24, "magnetic_order": "antiferromagnetic"}, "notes_on_the_results": {"notes": ["In the calculated order, spins are parallel out to 3.54 Å, and opposed in all of the Mn–Mn pairs at 4.13 Å and in all at 5.44 Å. The real crystal's pattern can be another.", "Spin–orbit coupling is added to the collinear state by second variation. In r²SCAN the spin moments within atomic spheres are Mn ±4.10 μB.", "The spins lie in the plane at right angles to c. Along c they cost 1.29 meV per magnetic atom more, so K = −3.41 MJ/m³, to within about 0.06 from the k-points and how they are summed.", "In meV per magnetic atom, the energy along a less that along c is made of −1.32 from spin–orbit coupling in second variation with smearing, −0.04 from removing the smearing and +0.07 from the dipolar fields between the atoms (without a sample's shape). Half the change in each element's spin–orbit energy is Mg +0.00, Mn −0.23, Pt −0.93. That splits what two elements cause together equally between them, and would add up to the first part if second order were exact.", "Orbital moments are means over a site's atoms, projected on orthogonalised (Löwdin) atomic orbitals, in second variation, and positive where parallel to the atom's spin.", "The dipolar part is summed over the spin density of the run without spin–orbit coupling. It leaves out each atom's field on itself, taking an atom to be all the points that lie nearest to it.", "In its projected form, r²SCAN sees the spin density only along the direction that is being tested, so a tilt of the spins away from that direction has no exchange field.", "The finest k-mesh has 11,664 points. The directions' energies are summed on it by tetrahedra, which have no smearing but converge more slowly with the k-mesh. The density, the spin and orbital moments and the elements' shares have a Gaussian smearing of 0.1 eV. The PAW data and the cutoff, of 627 eV, are the defaults of the DFT code."]}, "run_times": {"this_property": ["r²SCAN single point (8 atoms, 432 k-points, spin-polarised): 20 s on 4 vCPUs (Intel Xeon).", "NumPy and SciPy, dipolar sum over the spin density: 4 s on 4 vCPUs (Intel Xeon).", "r²SCAN single point with force-theorem magnetic anisotropy, continued from the converged state, 2 runs (8 atoms, 432 k-points, spin-polarised): 2.5 min (3,456-point k-mesh for the non-self-consistent bands) and 5.7 min (11,664-point k-mesh for the non-self-consistent bands) on 4 vCPUs (Intel Xeon).", "Together these used 34 vCPU-minutes."]}}